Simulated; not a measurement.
{"formula": "NiPt2", "space_group": "Cmcm", "property": "relaxed structure and formation energy", "method": {"name": "r²SCAN", "program": "our DFT code", "known_error": "On magnetic metals in our tests, it missed measured formation enthalpies by 0.08 eV per atom and volumes by 2% on average. Its competing phases and elements may have used one too. Put on one zero, their energies agreed within 0.13 meV per atom in nine of ten, but about one magnetic run in fifty ended in another state."}, "notes": ["A learned potential took the relaxation's first steps, and DFT finished it. No distortion of lower symmetry was looked for, except any that an order of spins or orbitals brings, so the crystal may be unstable against one.", "The values with spin–orbit coupling rest on a further run, with no atom moved and the spins started along c. All the others leave it out. In our tests on six compounds, our DFT code and VASP differed by 0.01 eV per atom on average in the coupling's effect on the formation energy.", "The hull is built from a list of measured and predicted phases of these elements, in the same method. Most of those were relaxed by a learned potential and then loosely by DFT, which in a few left the potential's cell as it was.", "In our tests the cohesive energies of 22 transition metals missed by 0.4 eV per atom on average, and a compound carries its elements' errors in proportion.", "The states at the Fermi level are averaged over about 0.1 eV.", "A label such as Pt1 counts that element's sites, in the structure's order.", "The formation energy is relative to ferromagnetic fcc Ni and fcc Pt.", "r²SCAN can give a metal moments that are too large, or that the real one lacks, and can choose the wrong order."], "structure": {"cell": {"a": 3.718, "b": 11.616, "c": 3.877}, "sites": [["Ni", "4c", 0, 0.0816, 0.25], ["Pt", "4c", 0, 0.4218, 0.25], ["Pt", "4c", 0, 0.7432, 0.25]], "relaxed_in": "r²SCAN", "before_relaxation": {"source": "a calculated one from the Alexandria database", "space_group": "Cmcm", "cell": {"a": 3.798, "b": 11.604, "c": 3.894}, "sites": [["Ni", "4c", 0, 0.0813, 0.25], ["Pt", "4c", 0, 0.4213, 0.25], ["Pt", "4c", 0, 0.7466, 0.25]]}}, "values": {"formation_energy_eV_per_atom": -0.097, "energy_above_hull_meV_per_atom": 28, "cohesive_energy_eV_per_atom": 5.44, "band_gap_eV": 0.0, "states_at_fermi_level_per_eV_per_atom": 0.97, "unenhanced_sommerfeld_coefficient_mJ_per_K2_per_mol_of_atoms": 2.28, "density_g_per_cm3": 17.81, "volume_Å3_per_atom": 13.95, "magnetic_order": "ferromagnetic", "kind_of_order_is_decided_in_this_method": true, "net_moment_μB_per_formula_unit": 1.51, "formation_energy_with_spin_orbit_eV_per_atom": -0.087, "band_gap_with_spin_orbit_eV": 0.0, "states_at_fermi_level_with_spin_orbit_per_eV_per_atom": 1.03, "dimensions_of_bonding": 3, "is_polar": false, "nearest_neighbours_Å": {"Ni–Pt": 2.63}, "neighbours": {"Ni": "10 Pt at 2.63 to 2.81 Å and 2 Ni at 2.71 Å [cuboctahedron]", "Pt1": "6 Ni (2 at 2.63 and 4 at 2.69 Å) and 6 Pt (2 at 2.66, 2 at 2.73 and 2 at 2.79 Å) [cuboctahedron]", "Pt2": "4 Ni (2 at 2.64 and 2 at 2.81 Å) and 8 Pt (4 at 2.69, 2 at 2.73 and 2 at 2.79 Å) [cuboctahedron]"}, "lowest_mixture_of_other_formulas": [{"formula": "Ni3Pt5", "space_group": "P4/mmm", "share_of_atoms": 0.727, "formation_energy_eV_per_atom": -0.125, "structure_is_from": "Alexandria"}, {"formula": "Ni2Pt7", "space_group": "P-31m", "share_of_atoms": 0.273, "formation_energy_eV_per_atom": -0.093, "structure_is_from": "Alexandria"}], "energy_above_that_mixture_meV_per_atom": 19}, "notes_on_the_results": {"notes": ["The crystal lies 28 meV per atom above another structure of this formula, one from Alexandria in space group I4/mmm. That structure has a formation energy of −0.125 eV per atom and 13.9 Å³ per atom, and is listed with 3 atoms in its primitive cell. On its own mesh of k-points, that structure's gap is zero in r²SCAN."]}, "run_times": {"relaxation_and_ground_state": ["The learned potential PET-OMat, first guess at the structure, which DFT may not use (6 atoms): 10 s on 4 vCPUs (AMD EPYC).", "Our DFT code, r²SCAN single point, 6 runs (6 atoms): from 9 s (540 k-points, light settings) to 30 s (972 k-points, spin-polarised) on 4 vCPUs (AMD EPYC), summing to 1.9 min.", "Our DFT code, r²SCAN single point, 8 runs (12 atoms, spin-polarised): from 8 s to 35 s (both of those: 270 k-points, light settings) on 16 vCPUs (AMD EPYC), summing to 2.2 min.", "Our DFT code, r²SCAN relaxation, 3 runs (spin-polarised): from 11 s (6 atoms, 480 k-points, 6 steps) to 18 s (6 atoms, 972 k-points, 4 steps) on 16 vCPUs (AMD EPYC), summing to 45 s.", "Our DFT code, r²SCAN single point (6 atoms, 540 k-points, spin-polarised, light settings): 37 s on 4 vCPUs (AMD EPYC).", "Our DFT code, r²SCAN single point with band energies (6 atoms, 972 k-points, bands at 375 k-points, spin-polarised): 17 s on 16 vCPUs (AMD EPYC).", "Our DFT code, r²SCAN single point with density of states (6 atoms, 288 k-points, 2,304-point k-mesh for the density of states, spin-polarised): 13 s on 16 vCPUs (AMD EPYC).", "Our DFT code, r²SCAN+SOC single point with density of states (6 atoms, 288 k-points, 2,304-point k-mesh for the density of states): 86 s on 16 vCPUs (AMD EPYC).", "Together these used 89 vCPU-minutes."]}}